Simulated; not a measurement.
{"formula": "CaCoO3", "space_group": "Pnma", "property": "effective masses", "method": {"name": "HSE06 without spin–orbit coupling or phonons, as the bare bands' conductivity masses, averaged over each edge's carriers at 300 K", "program": "dft"}, "notes": ["Those differ slightly, which adds to the error of any difference between the runs, and can by itself fail a check.", "The masses are averaged over any magnetic domains, with the moments held in their order, which a real crystal may have lost at 300 K.", "HSE06 can hold up moments and open a false gap in a compound that is really a metal, as many with one d electron or a mixed valence are.", "The remaining notes are on the crystal's structure and ground state.", "r²SCAN+U can choose the wrong magnetic order, or give one to a crystal that really has none."], "caution": "Some of these results are doubtful; see the notes after them.", "values": {"electron_mass_mₑ": 0.69, "electron_mass_in_the_lightest_direction_mₑ": 0.36, "electron_mass_in_the_heaviest_direction_mₑ": 1.8, "electron_density_of_states_mass_mₑ": 0.77, "effective_density_of_conduction_states_at_300_K_per_cm3": 1.7e+19, "hole_mass_mₑ": 1.5, "hole_mass_in_the_lightest_direction_mₑ": 1.0, "hole_mass_in_the_heaviest_direction_mₑ": 13, "hole_density_of_states_mass_mₑ": 2.5, "effective_density_of_valence_states_at_300_K_per_cm3": 9.7e+19}, "structure": {"cell": {"a": 5.526, "b": 7.441, "c": 5.243}, "sites": [["Ca", "4c", 0.0604, 0.25, 0.4905], ["Co", "4a", 0, 0, 0], ["O", "4c", 0.4767, 0.25, 0.5841], ["O", "8d", 0.1851, 0.5383, 0.727]], "relaxed_in": "r²SCAN+U (U = 2.3 eV on Co)", "starting_structure": "a calculated one from the Open Quantum Materials Database"}, "ground_state": {"method": "r²SCAN+U", "program": "dft", "energy_above_hull_meV_per_atom": 102, "magnetic_order": "antiferromagnetic"}, "notes_on_the_results": {"notes": ["Electrons at 300 K, from the DFT code's levels in HSE06, without spin–orbit coupling, which isn't set up here for magnets. The sums are on a k-mesh of 2,880 points, calculated only where there are carriers. HSE06's levels were found at 81 distinct points, and give a gap of 0.44 eV.", "Over all their valleys, the conductivity mass is 0.36 mₑ along b, 0.97 along c and 1.81 along a, with a harmonic mean of 0.69. The density-of-states mass is 0.77 mₑ, and so the complexity factor is 1.2, which is that mass over the conductivity mass's harmonic mean in all three directions, both unrounded, to the power 3/2. Among the calculated states within 0.1 eV of the edge, the next band of its spin lies at least 0.81 eV higher at the same wavevector. At the centre of the edge's valley, the two are 1.08 eV apart.", "The magnetic cell is twice as large as the crystal's primitive cell. That folds the bands, so the next band can be the same one, brought from another wavevector.", "The least direct gap is only 0.59 eV. Light masses often go nearly as that gap, and then share HSE06's error in it. Their mean at 300 K can be well above the mass at the edge itself.", "Holes at 300 K, from the DFT code's levels in HSE06, without spin–orbit coupling, which isn't set up here for magnets. The sums are on a k-mesh of 864 points, calculated only where there are carriers. HSE06's levels were found at 85 distinct points, and give a gap of 0.44 eV.", "Over all their valleys, the conductivity mass is 1.01 mₑ along a, 1.02 along c and 12.6 along b, with a harmonic mean of 1.46. The density-of-states mass is 2.46 mₑ, and so the complexity factor is 2.2, which is that mass over the conductivity mass's harmonic mean in all three directions, both unrounded, to the power 3/2. Somewhere among the calculated states within 0.1 eV of the edge, the band meets the next of its spin. At the centre of the edge's valley, the two are 0.08 eV apart.", "The masses are averaged over any magnetic domains, with the moments held in their order, which a real crystal may have lost at 300 K. Among opposed moments, carriers in the magnetic shell's own bands disturb the spins as they move, which these bands leave out. That can make them several times heavier, above all with spin ½.", "The remaining notes are on the crystal's structure and ground state.", "In its magnetic order, a distortion shifts atoms by up to 0.04 Å, which is averaged out in the structure that is given.", "The crystal comes out as a metal with its U, which suits insulators: a U favours moments, and an order of charges or orbitals that would open a gap can be missed."], "on_the_method": {"known_error": "We have no test on magnets or on so narrow a gap, and in our tests on 15 crystals without moments and with gaps over 1 eV, HSE06's electron masses were typically 10% from the measured ones, while holes' are less sure."}}, "run_times": {"this_property": ["HSE06 single point with band energies, 31 runs (40 atoms, 40 k-points, spin-polarised): from 3.5 min (bands at 4 k-points) to 6.2 min (bands at 8 k-points) on 32 vCPUs (AMD EPYC), summing to 2.3 h.", "PBEsol+U single point, 2 runs (40 atoms, 8 k-points, spin-polarised): 22 to 24 s each on 4 vCPUs (AMD EPYC).", "PBEsol+U search for the lowest filling of the orbitals (40 atoms, 8 k-points, spin-polarised, light settings): 2.5 min on 4 vCPUs (AMD EPYC).", "HSE06 single point with band energies (40 atoms, 40 k-points, bands at 2 k-points, spin-polarised): 11 min on 32 vCPUs (AMD EPYC).", "Together these used 79 vCPU-hours."]}}